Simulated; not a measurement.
{"formula": "La2MgMnSe5", "space_group": "Cmc2_1", "property": "band gap", "method": {"name": "HSE06, without phonons or spin–orbit coupling", "program": "dft", "known_error": "In our tests on eight chalcogenides of divalent manganese, HSE06 missed the measured gap by 0.3 eV on average, and was about 1 eV too narrow in the one oxide."}, "notes": ["Whether the gap is direct is judged in the zone of the magnetic cell, which is twice as large as the crystal's primitive cell and folds its bands.", "The remaining notes are on the crystal's structure and ground state.", "r²SCAN can choose the wrong magnetic order, or give one to a crystal that really has none."], "values": {"band_gap_eV": 1.69, "gap_type": "indirect", "least_direct_gap_eV": 1.89}, "structure": {"cell": {"a": 4.171, "b": 17.498, "c": 12.23}, "sites": [["La", "4a", 0, 0.114, 0], ["La", "4a", 0, 0.1315, 0.3841], ["Mg", "4a", 0, 0.2053, 0.6736], ["Mn", "4a", 0, 0.4407, 0.2314], ["Se", "4a", 0, 0.0496, 0.6261], ["Se", "4a", 0, 0.2877, 0.0246], ["Se", "4a", 0, 0.3101, 0.3299], ["Se", "4a", 0, 0.3564, 0.6869], ["Se", "4a", 0, 0.4969, 0.9128]], "relaxed_in": "r²SCAN", "starting_structure": "a calculated one from the Alexandria database"}, "ground_state": {"method": "r²SCAN", "program": "dft", "energy_above_hull_meV_per_atom": 20, "band_gap_eV": 1.25, "magnetic_order": "antiferromagnetic"}, "run_times": {"this_property": ["HSE06 single point with band energies (36 atoms, 6 k-points, bands at 3 k-points, spin-polarised): 16 min on 32 vCPUs (Intel Xeon).", "PBEsol+U single point (36 atoms, 4 k-points, spin-polarised): 66 s on 4 vCPUs (Intel Xeon).", "HSE06 single point (36 atoms, 6 k-points, spin-polarised): 14 min on 32 vCPUs (AMD EPYC).", "Together these used 16 vCPU-hours."]}}